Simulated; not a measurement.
{"formula": "La2In3Sn3", "space_group": "Pmmm", "property": "Mössbauer parameters", "of": {"nucleus": "119Sn"}, "method": {"name": "r²SCAN", "program": "dft", "known_error": "In our tests its isomer shifts missed 27 measured ones by 0.12 mm/s on average, and its splittings were typically a quarter off, and too large for tin(II)."}, "notes": ["The parameters are for atoms at rest. Velocities are for the γ ray of 23.87 keV. The splitting has the sign of eQVzz, for the excited level's tabulated quadrupole moment Q of −132 mb (Stone, IAEA, INDC(NDS)-0833, 2021). A site's number counts its element's sites in the structure's order.", "The isomer shift is against CaSnO₃ or SnO₂, from the density at the nucleus by a straight line that is fitted to the measured shifts of 27 sites. How well it ranks similar crystals hasn't been tested.", "Spin–orbit coupling is left out, which can move the gradients at and beside In and Sn. In our tests it moved some heavy elements' by next to nothing, and Bi's in Bi₂Se₃ by over half."], "values": {"sites": {"Sn1": {"isomer_shift_mm_per_s": 2.38, "quadrupole_splitting_mm_per_s": -1.58, "Vzz_1e21_V_per_m2": 19.1, "asymmetry": 0.04, "Vzz_axis": "along b"}, "Sn2": {"isomer_shift_mm_per_s": 2.45, "quadrupole_splitting_mm_per_s": -1.71, "Vzz_1e21_V_per_m2": 20.1, "asymmetry": 0.39, "Vzz_axis": "along b"}, "Sn3": {"isomer_shift_mm_per_s": 2.41, "quadrupole_splitting_mm_per_s": -1.44, "Vzz_1e21_V_per_m2": 17.1, "asymmetry": 0.33, "Vzz_axis": "along a"}}, "mean_isomer_shift_mm_per_s": 2.41}, "structure": {"cell": {"a": 4.78, "b": 4.86, "c": 9.428}, "sites": [["La", "2q", 0, 0, 0.2527], ["In", "1e", 0, 0.5, 0], ["In", "2t", 0.5, 0.5, 0.2455], ["Sn", "1b", 0.5, 0, 0], ["Sn", "1d", 0.5, 0, 0.5], ["Sn", "1g", 0, 0.5, 0.5]], "relaxed_in": "r²SCAN", "starting_structure": "a calculated one from the Materials Project"}, "ground_state": {"method": "r²SCAN", "program": "dft", "energy_above_hull_meV_per_atom": 0, "magnetic_order": "none"}, "notes_on_the_results": {"notes": ["By Löwdin's projections, Sn1's valence shell holds 1.43 s and 2.51 p electrons, of which the p orbital along the axis of Vzz holds 0.70 electrons, and the two across it 0.90 each on average; Sn2's valence shell holds 1.47 s and 2.49 p electrons, of which the p orbital along the axis of Vzz holds 0.69 electrons, and the two across it 0.90 each on average; Sn3's valence shell holds 1.47 s and 2.49 p electrons, of which the p orbital along the axis of Vzz holds 0.72 electrons, and the two across it 0.89 each on average. These counts move charge from anions to cations, so they compare only between sites with like neighbours, and to about 0.03 electron. In our tests such counts followed large changes of a gradient, but not always those of about 10%. In a few test crystals an s electron was worth about +3.6 mm/s of shift, and a p electron −0.4."]}, "run_times": {"this_property": ["r²SCAN single point with electric field gradients, 2 runs (8 atoms): 13 s (900 k-points) and 27 s (1,728 k-points) on 16 vCPUs (AMD EPYC).", "r²SCAN single point (8 atoms, 432 k-points): 25 s on 4 vCPUs (AMD EPYC).", "Together these used 12 vCPU-minutes."]}}